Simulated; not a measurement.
{"formula": "Sr2MnMoN4", "space_group": "Pmmn", "property": "orbital make-up of the electronic states", "method": {"name": "r²SCAN, with Löwdin's projections of the states", "program": "our DFT code", "known_error": "In our tests on 61 crystals, our DFT code and VASP agreed within 0.05 eV on a centre and 1 point on a share nine times in ten, but another choice of orbitals often changes a share by 10 to 60% of itself, and typically moves a centre by 0.1 eV, or by 0.3 for an early metal's d and 0.7 for a metal's p."}, "notes": ["Our DFT code projects the states on free atoms' orbitals, made orthogonal by Löwdin's method, and our own script averages over energy, so counts and shares are approximate.", "A shell's centre is the mean energy of the middle 80% of its filled states, over all its element's atoms, and its marks are the means around their 10% and 90% points. Its count includes its share of the bonds, so a formally empty shell has one too.", "What a shell has below the lowest energy that is counted, as in the 2s bands of N, O and F, is left out, so its count can be short.", "Energies are from the valence-band top, and states are counted down to −12 eV. A shell may have gaps between its marks, so its centre is a mean and needn't be a level. Weight in a distant band can pull a mark far out, and the centre too.", "The shares of the highest filled and the lowest empty state are means over any states that are degenerate with them. Those within 0.3 eV can differ, since a flatter band nearby can outweigh that state.", "The rest of the states lies in shells that aren't named, such as most elements' outer s, or in no orbital, as between the atoms. Most metals' empty p shells aren't projected on, so their neighbours' counts and shares take in part of that weight.", "The empty d shell of Sr is projected on for the shares, and not for the counts.", "The d shell of Sr is wide enough to take in part of the neighbours' states, so its weight in the filled states can be too high.", "The remaining notes are on the crystal's structure and ground state.", "r²SCAN can choose the wrong magnetic order, or give one to a crystal that really has none."], "caution": "The crystal's structure or ground state is in some doubt; see the notes after the results.", "values": {"filled_shells": {"Mn 3d": {"electrons_per_atom": 5.3, "centre_eV": -2.76, "lower_mark_eV": -4.9, "upper_mark_eV": -0.8}, "Mo 4d": {"electrons_per_atom": 3.9, "centre_eV": -4.6, "lower_mark_eV": -5.4, "upper_mark_eV": -2.5}, "N 2p": {"electrons_per_atom": 4.4, "centre_eV": -3.26, "lower_mark_eV": -5.2, "upper_mark_eV": -1.2}}, "shares_within_0.3_eV_of_the_valence_band_top_percent": {"N 2p": 49, "Mn 3d": 32, "Sr 4d": 6, "Mo 4d": 4, "the rest": 8}, "shares_within_0.3_eV_of_the_conduction_band_bottom_percent": {"Mo 4d": 30, "Mn 3d": 22, "Sr 4d": 21, "N 2p": 9, "the rest": 18}, "shares_of_the_highest_filled_state_percent": {"N 2p": 52, "Mn 3d": 33, "Sr 4d": 4, "Mo 4d": 3, "the rest": 8}, "shares_of_the_lowest_empty_state_percent": {"Mo 4d": 31, "Sr 4d": 23, "Mn 3d": 20, "N 2p": 5, "the rest": 21}}, "structure": {"origin_choice": 2, "cell": {"a": 5.84, "b": 7.104, "c": 6.126}, "sites": [["Sr", "4e", 0.25, 0.0012, 0.2422], ["Mn", "2a", 0.25, 0.25, 0.7791], ["Mo", "2b", 0.25, 0.75, 0.8034], ["N", "4e", 0.25, 0.52, 0.6521], ["N", "4f", 0.5017, 0.25, 0.0083]], "relaxed_in": "r²SCAN", "starting_structure": "a calculated one from the Alexandria database"}, "ground_state": {"method": "r²SCAN", "program": "our DFT code", "energy_above_hull_meV_per_atom": 20, "magnetic_order": "antiferromagnetic"}, "notes_on_the_results": {"notes": ["The remaining notes are on the crystal's structure and ground state.", "In rougher runs, whose k-points may differ, another magnetic order lies only 2.6 meV per Mn above the one that is given, and has a gap in r²SCAN that is about 0.4 eV wider.", "Without a U, the gap in r²SCAN of a compound with moments on an open d shell can be several times too narrow."]}, "run_times": {"this_property": ["Our DFT code, r²SCAN single point with density of states, 2 runs (16 atoms, 100 k-points, 720-point k-mesh for the density of states, spin-polarised): 1.8 min each on 16 vCPUs (AMD EPYC).", "Of these, the runs added for the analysis of the shells (methods run: r²SCAN) used 29 vCPU-minutes.", "Of these, the runs added for the analysis of the band edges (methods run: r²SCAN) used 28 vCPU-minutes.", "A calculation may also rest on runs that weren't added for it."]}}